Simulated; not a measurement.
{"formula": "Y4O4S3", "space_group": "Amm2", "property": "Seebeck coefficient against doping and temperature", "of": {"carriers": "holes"}, "method": {"name": "Boltzmann equation at a constant relaxation time, on r²SCAN's bands with spin–orbit coupling", "program": "The DFT code and BoltzTraP2 26.3.1", "known_error": "In our only tests with gaps over 1 eV in r²SCAN, on three oxides and TiCoSb, whose gaps reach 2.2 eV, it fell short of all 14 measured coefficients, typically by a third. Our checks add no k-points between the lines that a note describes, so a value can occasionally be off by several times what they show, above all where many bands cross near an edge, as in a supercell."}, "notes": ["Each mass is that of one parabolic band with as many holes and the same conductivity or Seebeck coefficient.", "While one sign of carrier conducts, the coefficient depends on how the relaxation time changes with energy, and not on its length. The second set of values has scattering in proportion to the density of states, which in doped crystals missed measurements by more, nearly always falling short, and sometimes had the wrong sign.", "The highest power factor is sought among the dopings of 10¹⁷ to 10²¹ per cm³ that give the coefficient the carriers' own sign, and leave the Fermi level within 0.5 eV of the gap.", "Doping only moves the Fermi level in the static crystal's bands, which is crude at 10²¹ per cm³. Phonon drag and polarons are left out, and whether the crystal can be so doped or so heated isn't calculated.", "The remaining notes are on the crystal's structure and ground state.", "The gap in r²SCAN is typically 20 to 30% too narrow, by our tests."], "caution": "Some of these results are doubtful; see the notes after them.", "structure": {"cell": {"a": 8.155, "b": 3.775, "c": 12.082}, "sites": [["Y", "2a", 0, 0, 0], ["Y", "2b", 0.5, 0, 0.0175], ["Y", "4c", 0.2358, 0, 0.6865], ["O", "2a", 0, 0, 0.5925], ["O", "2b", 0.5, 0, 0.6198], ["O", "4c", 0.2449, 0, 0.0854], ["S", "2a", 0, 0, 0.3172], ["S", "4c", 0.3683, 0, 0.3521]], "relaxed_in": "r²SCAN", "starting_structure": "a calculated one, made by putting other elements into a structure from the Materials Project or the Crystallography Open Database and relaxing it with the learned potential PET-OMat"}, "values": {"net_doping_per_cm3": [1e+18, 1e+19, 1e+20, 1e+21], "seebeck_coefficient_microvolt_per_K": {"300 K": [527, 330, 151, 38], "600 K": [621, 424, 232, 71], "900 K": [672, 474, 279, 103]}, "seebeck_coefficient_with_scattering_by_density_of_states_microvolt_per_K": {"300 K": [475, 279, 104, 33], "600 K": [565, 368, 180, 54], "900 K": [620, 423, 230, 70]}, "seebeck_coefficient_by_axis_microvolt_per_K": {"a": {"300 K": [525, 328, 148, 18], "600 K": [610, 412, 219, 55], "900 K": [665, 466, 272, 123]}, "b": {"300 K": [529, 333, 154, 44], "600 K": [628, 430, 239, 77], "900 K": [677, 479, 284, 101]}, "c": {"300 K": [514, 317, 134, 13], "600 K": [588, 390, 196, 25], "900 K": [628, 430, 233, 52]}}, "conductivity_over_relaxation_time_1e18_per_ohm_m_s": {"300 K": [0.03, 0.3, 2.9, 24], "600 K": [0.028, 0.28, 2.7, 22], "900 K": [0.025, 0.25, 2.5, 21]}, "conductivity_over_relaxation_time_by_axis_1e18_per_ohm_m_s": {"a": {"300 K": [0.018, 0.18, 1.7, 11], "600 K": [0.016, 0.16, 1.5, 10], "900 K": [0.014, 0.14, 1.3, 10]}, "b": {"300 K": [0.063, 0.63, 6.2, 56], "600 K": [0.06, 0.6, 6.0, 54], "900 K": [0.057, 0.57, 5.6, 50]}, "c": {"300 K": [0.0082, 0.082, 0.75, 3.2], "600 K": [0.0064, 0.063, 0.58, 2.9], "900 K": [0.0048, 0.048, 0.45, 2.5]}}, "fermi_level_below_the_valence_band_top_eV": {"300 K": [-0.09, -0.03, 0.05, 0.24], "600 K": [-0.24, -0.12, 0.01, 0.23], "900 K": [-0.42, -0.24, -0.05, 0.22]}, "conductivity_mass_in_electron_masses": {"300 K": [0.94, 0.95, 0.97, 1.2], "600 K": [1.0, 1.0, 1.0, 1.3], "900 K": [1.1, 1.1, 1.1, 1.3]}, "seebeck_mass_in_electron_masses": {"300 K": [1.3, 1.3, 1.3, 1.3], "600 K": [1.3, 1.3, 1.4, 1.2], "900 K": [1.3, 1.3, 1.3, 1.2]}, "highest_power_factor_over_relaxation_time_1e10_W_per_m_K2_s": {"300 K": 6.8, "600 K": 17, "900 K": 26}, "doping_at_that_power_factor_per_cm3": {"300 K": 2e+20, "600 K": 3e+20, "900 K": 4e+20}, "seebeck_coefficient_at_that_power_factor_microvolt_per_K": {"300 K": 120, "600 K": 149, "900 K": 162}, "gap_of_these_bands_eV": 2.42}, "ground_state": {"method": "r²SCAN", "program": "dft", "energy_above_hull_meV_per_atom": 27, "magnetic_order": "none"}, "notes_on_the_results": {"notes": ["The bands have a gap of 2.42 eV, against a gap of 2.42 eV without spin–orbit coupling.", "Within 0.3 eV of their top, the valence bands have maxima at the zone-boundary point k = (0.5, 0, 0) (one valley). Here k is in the reciprocal axes of the conventional cell. Valleys with a barrier of under 15 meV between them count as one. Where two bands cross, the interpolation can make the crossing look like a valley.", "The sums count the calculated bands' states within 1.2 eV of the band edges, with BoltzTraP2's limit on the Fermi function's argument (fd._FD_XMAX) set to 60. For the second set, our script finds the mean squared velocity at each energy in bins of 0.005 meV, on up to eight randomly shifted k-meshes.", "BoltzTraP2 interpolated the bands from 1,517 k-points that symmetry leaves distinct, and misses further points near the edges by about 1 meV. The crystal's lattice planes lie up to 8.2 Å apart, so each k-point near a band edge was put on a line of 16 across the zone, at right angles to those planes. As a check, the sums were repeated with lines of half as many, and with a Fourier series that is smoother from one line to the next, each time with other random shifts. That changes the given tables of Seebeck coefficients and conductivities by 1% or less, with a coefficient's size taken as at least 86 μV/K and at most 500.", "The values without an axis are for grains of all orientations side by side. It can conduct under 5% as well along c as it does at best, so the coefficient there is of little use."]}, "run_times": {"this_property": ["r²SCAN+SOC single point with band energies, 4 runs (11 atoms, 48 k-points): from 8 s (bands at 9 k-points) to 69 s (bands at 243 k-points) on 16 vCPUs (Intel Xeon), summing to 2.2 min.", "r²SCAN+SOC single point with band energies, 5 runs (11 atoms, 48 k-points): from 93 s to 3.2 min (both of those: bands at 220 k-points) on 16 vCPUs (Intel Xeon), summing to 11 min.", "BoltzTraP2, band interpolation and Boltzmann transport, 3 runs (11 atoms, 14 bands): from 50 s to 2.5 min (both of those: 1,517 irreducible k-points) on 4 vCPUs (AMD EPYC), summing to 5.2 min.", "BoltzTraP2, band interpolation and search for valleys (11 atoms, 14 bands, 422 irreducible k-points): 16 s on 4 vCPUs (Intel Xeon).", "Together these used 3.9 vCPU-hours."]}}